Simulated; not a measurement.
{"formula": "BiSc3(BO3)4", "space_group": "R32", "property": "Seebeck coefficient against doping and temperature", "of": {"carriers": "holes"}, "method": {"name": "Boltzmann equation at a constant relaxation time, on r²SCAN's bands with spin–orbit coupling", "program": "The DFT code and BoltzTraP2 26.3.1", "known_error": "In our only tests with gaps over 1 eV in r²SCAN, on three oxides and TiCoSb, whose gaps reach 2.2 eV, it fell short of all 14 measured coefficients, typically by a third."}, "notes": ["BoltzTraP2 interpolated the bands from 95 k-points that symmetry leaves distinct, and misses further points near the edges by about 1 meV.", "Each mass is that of one parabolic band with as many holes and the same conductivity or Seebeck coefficient.", "The values without an axis are for grains of all orientations side by side.", "While one sign of carrier conducts, the coefficient depends on how the relaxation time changes with energy, and not on its length. The second set of values has scattering in proportion to the density of states, which in doped crystals missed measurements by more, nearly always falling short, and sometimes had the wrong sign.", "The highest power factor is sought among the dopings of 10¹⁷ to 10²¹ per cm³ that give the coefficient the carriers' own sign, and leave the Fermi level within 0.5 eV of the gap.", "Doping only moves the Fermi level in the static crystal's bands, which is crude at 10²¹ per cm³. Phonon drag and polarons are left out, and whether the crystal can be so doped or so heated isn't calculated.", "The remaining notes are on the crystal's structure and ground state.", "With spin–orbit coupling a gap in r²SCAN is usually too narrow, so it needn't be nearer the real one than the gap without."], "structure": {"cell": {"a": 9.813, "c": 7.91}, "sites": [["Bi", "3a", 0, 0, 0], ["Sc", "9d", 0.5478, 0, 0], ["B", "3b", 0, 0, 0.5], ["B", "9e", 0.4525, 0, 0.5], ["O", "9e", 0.5921, 0, 0.5], ["O", "9e", 0.8597, 0, 0.5], ["O", "18f", 0.019, 0.2108, 0.179]], "relaxed_in": "r²SCAN", "starting_structure": "a calculated one from the Alexandria database"}, "values": {"net_doping_per_cm3": [1e+18, 1e+19, 1e+20, 1e+21], "seebeck_coefficient_microvolt_per_K": {"300 K": [689, 491, 294, 116], "600 K": [754, 555, 357, 160], "900 K": [784, 586, 388, 188]}, "seebeck_coefficient_with_scattering_by_density_of_states_microvolt_per_K": {"300 K": [641, 443, 248, 63], "600 K": [709, 510, 312, 117], "900 K": [749, 551, 353, 157]}, "seebeck_coefficient_by_axis_microvolt_per_K": {"a": {"300 K": [688, 490, 294, 116], "600 K": [754, 555, 357, 160], "900 K": [786, 587, 389, 190]}, "c": {"300 K": [693, 494, 297, 114], "600 K": [754, 556, 358, 160], "900 K": [776, 578, 379, 177]}}, "conductivity_over_relaxation_time_1e18_per_ohm_m_s": {"300 K": [0.0072, 0.072, 0.72, 6.9], "600 K": [0.0058, 0.058, 0.57, 5.2], "900 K": [0.0044, 0.044, 0.44, 4.0]}, "conductivity_over_relaxation_time_by_axis_1e18_per_ohm_m_s": {"a": {"300 K": [0.0093, 0.093, 0.93, 9.0], "600 K": [0.0075, 0.075, 0.74, 6.7], "900 K": [0.0058, 0.057, 0.57, 5.1]}, "c": {"300 K": [0.003, 0.03, 0.3, 2.9], "600 K": [0.0024, 0.024, 0.24, 2.2], "900 K": [0.0018, 0.018, 0.18, 1.6]}}, "fermi_level_below_the_valence_band_top_eV": {"300 K": [-0.14, -0.08, -0.02, 0.07], "600 K": [-0.34, -0.23, -0.1, 0.03], "900 K": [-0.57, -0.39, -0.21, -0.01]}, "conductivity_mass_in_electron_masses": {"300 K": [3.9, 3.9, 3.9, 4.1], "600 K": [4.9, 4.9, 4.9, 5.4], "900 K": [6.3, 6.3, 6.4, 7.1]}, "seebeck_mass_in_electron_masses": {"300 K": [4.5, 4.5, 4.5, 4.3], "600 K": [3.8, 3.8, 3.7, 3.4], "900 K": [3.2, 3.2, 3.1, 2.9]}, "highest_power_factor_over_relaxation_time_1e10_W_per_m_K2_s": {"300 K": 9.8, "600 K": 14, "900 K": 14}, "doping_at_that_power_factor_per_cm3": {"300 K": 6e+20, "600 K": 7e+20, "900 K": 9e+20}, "seebeck_coefficient_at_that_power_factor_microvolt_per_K": {"300 K": 150, "600 K": 186, "900 K": 195}, "gap_of_these_bands_eV": 3.28}, "ground_state": {"method": "r²SCAN", "program": "dft", "energy_above_hull_meV_per_atom": 0, "magnetic_order": "none"}, "notes_on_the_results": {"notes": ["The bands have a gap of 3.28 eV, against a gap of 4.32 eV without spin–orbit coupling.", "Within 0.3 eV of their top, the valence bands have maxima at the zone-boundary point k = (0, 1, 0.5) (one valley) and at the zone-boundary point k = (0.5, 0, 0.5) (3 valleys, 0.11 eV lower). Here k is in the reciprocal axes of the conventional cell. Valleys with a barrier of under 15 meV between them count as one.", "The remaining notes are on the crystal's structure and ground state.", "Without spin–orbit coupling, a wide gap in r²SCAN of an oxide of Bi is typically within about 10% of the measured edge of absorption."]}, "run_times": {"this_property": ["r²SCAN+SOC single point with band energies, 2 runs (20 atoms, 54 k-points): 27 s (bands at 29 k-points) and 35 s (bands at 98 k-points) on 16 vCPUs.", "BoltzTraP2, band interpolation and Boltzmann transport (20 atoms, 16 bands, 95 irreducible k-points): 8 s on 4 vCPUs (AMD EPYC).", "BoltzTraP2, band interpolation and search for valleys (20 atoms, 16 bands, 95 irreducible k-points): 2 s on 4 vCPUs (AMD EPYC).", "Together these used 17 vCPU-minutes."]}}